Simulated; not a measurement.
{"formula": "SnMoF6", "space_group": "P-1", "property": "orbital make-up of the electronic states", "method": {"name": "r²SCAN+U (U = 2.7 eV on Mo), with Löwdin's projections of the states", "program": "our DFT code", "known_error": "In our tests on eleven compounds of Cr to Ni, VASP's U, which acts on other orbitals than our DFT code's, gave the d states 1 to 9 points more of the valence edge, in one made the lowest empty state another band's, and moved the d states' centre up by up to 0.4 eV and the anion's p down by up to 0.6 in the five where those were compared, while another choice of orbitals often changes a share by 10 to 60% of itself."}, "notes": ["Our DFT code projects the states on free atoms' orbitals, made orthogonal by Löwdin's method, and our own script averages over energy, so counts and shares are approximate.", "A shell's centre is the mean energy of the middle 80% of its filled states, over all its element's atoms, and its marks are the means around their 10% and 90% points. Its count includes its share of the bonds, so a formally empty shell has one too.", "What a shell has below the lowest energy that is counted, as in the 2s bands of N, O and F, is left out, so its count can be short.", "Energies are from the valence-band top, and states are counted down to −12 eV, or −17 for Sn 5s. A shell may have gaps between its marks, so its centre is a mean and needn't be a level. Weight in a distant band can pull a mark far out, and the centre too.", "The U lowers the filled states of the shell that it acts on and raises the empty ones, so these figures depend on its size.", "The shares of the highest filled and the lowest empty state are means over any states that are degenerate with them. Those within 0.3 eV can differ, since a flatter band nearby can outweigh that state.", "The rest of the states lies in shells that aren't named, such as most elements' outer s, or in no orbital, as between the atoms. Most metals' empty p shells aren't projected on, so their neighbours' counts and shares take in part of that weight.", "These states are calculated without spin–orbit coupling, which would split Sn 5p.", "The remaining notes are on the crystal's structure and ground state.", "The gap in r²SCAN+U may be too narrow, but a U on Mo or W can also open a gap in a crystal that is really a metal.", "r²SCAN+U can choose the wrong magnetic order, or give one to a crystal that really has none."], "caution": "The crystal's structure or ground state is in some doubt; see the notes after the results.", "values": {"filled_shells": {"Sn 5s": {"electrons_per_atom": 1.9, "centre_eV": -3.36, "lower_mark_eV": -7.5, "upper_mark_eV": -0.5}, "Sn 5p": {"electrons_per_atom": 0.6, "centre_eV": -5.3, "lower_mark_eV": -6.5, "upper_mark_eV": -3.1}, "Mo 4d": {"electrons_per_atom": 3.4, "centre_eV": -3.95, "lower_mark_eV": -6.6, "upper_mark_eV": -0.2}, "F 2p": {"electrons_per_atom": 5.6, "centre_eV": -4.48, "lower_mark_eV": -6.3, "upper_mark_eV": -3.1}}, "shares_within_0.3_eV_of_the_valence_band_top_percent": {"Mo 4d": 45, "F 2p": 39, "Sn 5s": 12, "Sn 5p": 1, "the rest": 3}, "shares_within_0.3_eV_of_the_conduction_band_bottom_percent": {"Mo 4d": 74, "F 2p": 20, "Sn 5p": 2, "the rest": 4}, "shares_of_the_highest_filled_state_percent": {"F 2p": 41, "Mo 4d": 37, "Sn 5s": 18, "Sn 5p": 1, "the rest": 3}, "shares_of_the_lowest_empty_state_percent": {"Mo 4d": 74, "F 2p": 20, "Sn 5p": 1, "the rest": 4}}, "structure": {"cell": {"a": 5.117, "b": 5.573, "c": 5.924, "alpha": 91.44, "beta": 66.5, "gamma": 61.54}, "sites": [["Sn", "1a", 0, 0, 0], ["Mo", "1g", 0, 0.5, 0.5], ["F", "2i", 0.1708, 0.5681, 0.719], ["F", "2i", 0.1432, 0.7147, 0.2824], ["F", "2i", 0.4405, 0.1405, 0.2678]], "relaxed_in": "r²SCAN+U (U = 2.7 eV on Mo)", "starting_structure": "a calculated one from the Open Quantum Materials Database"}, "ground_state": {"method": "r²SCAN+U", "program": "our DFT code", "energy_above_hull_meV_per_atom": 137, "magnetic_order": "antiferromagnetic", "kind_of_order_is_decided_in_this_method": false}, "notes_on_the_results": {"notes": ["The remaining notes are on the crystal's structure and ground state.", "The magnetic order is undecided, since the lowest states are too close to rank with confidence.", "The gap depends on the order: in r²SCAN+U and on the same k-points, another state, with a net moment of 2.0 μB per formula unit, has a gap that is 0.28 eV narrower.", "The electrons with a U may settle in several states, and this is the lowest that a search found in this cell."]}, "run_times": {"this_property": ["Our DFT code, r²SCAN+U single point with density of states (16 atoms, 108 k-points, 864-point k-mesh for the density of states, spin-polarised): 76 s on 16 vCPUs (AMD EPYC)."]}}